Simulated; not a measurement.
{"material": "amorphous SiO₂/largely crystalline HfO₂ with an oxide layer of 75% Gd and 25% B", "family": "dipole layers between amorphous silica and largely crystalline hafnia", "design": {"dopant": "B", "codopant": "Gd", "share": 75}, "added_cations_1e14_per_cm2": {"B": 1.81, "Gd": 5.44}, "method": "Learned potentials made this structure. NEP89 quenched the two films, and PET-MAD relaxed them, and then, with every mass set to 25 u, melted the middle of the stack at 5000 K, held it at 3200 K for 4.5 ps, cooled it to 1400 K in 9 ps and then to 100 K, and relaxed it. r²SCAN in VASP at 420 eV (PAW, Γ point, dipole correction) then relaxed it for up to 12 steps, towards 0.12 eV/Å. Atoms tagged 0 stayed where the potentials put them, and those tagged 2 moved as one body. A threshold shift is the vacuum step of a blank, which is the same stack with a layer of HfO₂, less this stack's. The learned potential is poor for open 4f shells, so it melted Y in place of Gd, and only the DFT relaxation tells the two apart. There Gd is trivalent, with its 4f electrons held in the core, so their levels are left out of the gap. Our DFT code has no PAW file of Eu, Gd or Yb with 4f in the core, so VASP calculated these cells. The undoped ones are our DFT code's.", "check_against_measurements": "This method missed its check: for six elements, differences between mean shifts were 0.32 V off, where 0.25 was allowed and predicting no change gives 0.44. That supports a large change's direction, and not its size. The other quantities are unchecked. No measured shift was compared for B. Measured with Gd alone, in other stacks: about −0.35 V from a cap of unknown dose, though +0.11 V without the gate's silicon overlayer (Caraveo-Frescas et al., Applied Physics Letters, 2012).", "limits": "There is no silicon channel, gate metal or fixed charge, and the layer was put at the interface by hand. The potentials have no explicit long-range electrostatics. PET-MAD's energies favour large dipoles more than r²SCAN's do, so it probably exaggerates differences between layers. The slab's free faces can set its gap. The melt's height is fixed by an assumed volume for each oxide, which the added thickness mostly repeats.", "note": "This is one small glass. Its step scatters from glass to glass by 0.6 to 1.2 V, depending on the layer, so only the mean of many is a prediction. A state's shares are of its weight inside VASP's PAW spheres, and another division would give other shares.", "zero_of_the_shifts": "The blank only adds HfO₂ to HfO₂, which should shift nothing, yet its vacuum step lies 0.26 ± 0.05 V from that of the stack with no layer, for an unknown cause. So the zero of these shifts is unsure by about that much, and those from the blank were mostly more negative than the measured ones.", "threshold_shift_of_all_cells_V": {"mean": -0.361, "standard_error": 0.087, "cells": 128, "mean_from_the_stack_with_no_layer": -0.096}, "r2SCAN": {"vacuum_step_hafnia_less_silica_eV": -2.43, "slab_gap_eV": 3.959, "highest_filled_state_shares": {"O": 0.91, "Si": 0.0, "Hf": 0.0, "Gd": 0.08, "B": 0.0}, "lowest_empty_state_shares": {"O": 0.15, "Si": 0.0, "Hf": 0.85, "Gd": 0.0, "B": 0.0}, "threshold_shift_V": 0.485, "largest_force_left_eV_per_angstrom": 0.112, "dopants": {"B": {"effective_coordination_number": 3.41, "oxygen_bond_angstrom": 1.431, "share_of_its_oxygens_on_Si": 0.43, "share_of_its_oxygens_on_Hf": 0.57}, "Gd": {"effective_coordination_number": 5.4, "oxygen_bond_angstrom": 2.298, "share_of_its_oxygens_on_Si": 0.5, "share_of_its_oxygens_on_Hf": 0.62}}, "Si_O_Si_bridges": 41, "oxygens_on_one_Si": 14, "O_O_bonds": 0}, "structure_from_the_learned_potentials": {"cell_angstrom": [10.5, 10.5, 29.0], "elements": "O O O O O Si Si O Si Si Si Si O O O O O O Si O O O Si O Si Si O Si Si O O O O O O Si O O O O Si O O O O Si Si Si O O O Si Si Si O O O O O O O Si O O O Si O O Si Si O O Hf Hf O Hf Hf O Hf O O O O O Hf O O O O Hf O O Hf Hf Hf Hf Hf O Hf O O Hf Hf O O O O O O O O Hf O O Hf O Hf O O O O O Hf O O Hf O O O O O Hf O O O O Hf O Hf O O O Hf O Gd B O B Gd Gd Gd O Gd O O O O O O O O O Gd O", "tags": "11100010101011010011110001001100010111001110101101010011110111000111000021212112221112111112212111112221211122222222222121111112212221112112122211111111111111111111", "positions_angstrom": [[6.958, 2.438, 11.992], [10.233, 8.246, 8.577], [8.266, 8.042, 11.782], [3.056, 2.138, 5.176], [9.836, 2.84, 7.469], [6.588, 8.017, 8.426], [9.32, 6.85, 12.085], [6.633, 6.939, 7.222], [3.019, 8.223, 9.304], [5.746, 5.693, 6.734], [4.058, 3.972, 10.645], [9.728, 3.36, 5.914], [9.19, 10.0, 10.378], [2.857, 2.408, 13.876], [7.892, 8.933, 8.271], [2.222, 1.247, 11.564], [4.562, 0.267, 6.343], [6.863, 2.815, 7.409], [5.131, 6.913, 10.799], [2.52, 3.529, 10.314], [6.699, 1.2, 14.235], [6.4, 7.22, 9.815], [1.737, 2.535, 6.01], [1.404, 1.349, 7.086], [3.181, 6.99, 6.589], [0.366, 6.971, 9.376], [0.522, 5.616, 8.418], [4.098, 9.515, 7.21], [8.446, 9.662, 11.791], [5.61, 8.874, 13.894], [2.936, 9.624, 8.362], [5.341, 8.984, 8.099], [10.031, 4.957, 6.04], [0.231, 3.012, 11.764], [1.696, 6.51, 6.188], [1.375, 2.431, 10.81], [2.099, 7.708, 14.869], [9.517, 9.765, 15.944], [3.284, 7.019, 8.224], [5.412, 4.876, 8.095], [3.062, 1.057, 12.934], [0.638, 1.742, 9.53], [4.328, 5.555, 10.431], [1.871, 3.975, 6.778], [4.292, 3.759, 12.228], [6.883, 3.196, 5.814], [2.018, 6.076, 14.971], [3.52, 3.876, 13.633], [3.531, 8.483, 6.087], [10.163, 7.298, 13.428], [0.426, 2.668, 5.054], [5.965, 7.294, 13.82], [5.512, 3.273, 8.209], [0.095, 1.511, 8.041], [10.046, 6.497, 10.679], [8.704, 5.454, 12.632], [1.668, 7.709, 10.011], [2.478, 10.265, 13.736], [6.562, 4.777, 5.685], [4.653, 0.916, 12.595], [6.978, 10.334, 11.913], [9.251, 9.521, 8.828], [9.449, 0.382, 7.944], [4.343, 6.039, 6.009], [8.344, 2.953, 5.206], [6.274, 1.14, 12.636], [5.142, 3.074, 9.782], [5.679, 6.762, 12.311], [0.892, 5.282, 6.88], [4.426, 1.811, 5.967], [4.299, 2.592, 7.39], [5.72, 2.302, 5.119], [7.366, 1.713, 23.516], [0.472, 2.845, 19.806], [2.114, 0.57, 23.935], [0.534, 8.133, 19.758], [3.866, 1.72, 23.516], [4.829, 6.642, 14.821], [9.17, 10.413, 17.87], [2.111, 5.823, 23.943], [0.363, 2.973, 21.937], [9.114, 8.263, 23.885], [5.781, 9.428, 20.27], [3.92, 9.962, 18.563], [3.784, 2.936, 19.758], [5.618, 0.569, 23.939], [2.418, 7.214, 19.207], [7.463, 7.163, 14.453], [7.92, 0.933, 19.28], [7.224, 2.643, 19.86], [5.628, 5.168, 16.571], [0.361, 5.498, 22.129], [3.861, 6.973, 23.513], [1.999, 0.315, 18.552], [9.114, 9.631, 22.407], [5.797, 5.308, 18.541], [7.309, 8.108, 19.784], [5.671, 4.127, 20.323], [9.065, 5.099, 18.374], [10.424, 6.446, 18.976], [9.111, 5.821, 23.946], [0.363, 1.716, 23.516], [5.615, 9.634, 22.41], [7.54, 0.93, 16.8], [5.613, 5.825, 23.943], [2.073, 9.486, 20.311], [7.549, 9.11, 18.088], [2.003, 4.195, 20.231], [7.366, 0.248, 22.118], [5.613, 3.012, 23.89], [9.114, 3.008, 23.899], [2.113, 9.637, 22.407], [2.11, 8.264, 23.879], [0.363, 8.224, 21.926], [7.364, 6.97, 23.515], [0.363, 0.251, 22.121], [9.113, 4.38, 22.424], [7.373, 2.971, 21.937], [5.61, 8.266, 23.885], [5.405, 1.731, 19.4], [3.864, 8.225, 21.927], [2.954, 2.151, 17.894], [9.046, 5.808, 14.823], [0.256, 3.96, 18.14], [2.157, 1.631, 20.125], [5.985, 0.15, 18.061], [3.15, 5.614, 16.136], [7.368, 8.22, 21.929], [3.862, 5.498, 22.13], [8.554, 5.905, 16.704], [3.867, 0.251, 22.123], [5.614, 4.386, 22.421], [2.115, 3.011, 23.891], [4.929, 1.623, 16.683], [9.089, 3.761, 20.214], [7.302, 3.752, 18.137], [0.362, 6.972, 23.513], [5.34, 7.185, 19.101], [3.91, 8.424, 19.798], [9.112, 0.564, 23.937], [9.168, 9.019, 20.176], [7.365, 5.497, 22.129], [2.111, 4.384, 22.42], [3.865, 2.973, 21.934], [8.787, 3.291, 12.593], [4.618, 5.413, 15.597], [7.628, 6.172, 19.387], [3.592, 1.439, 16.879], [6.627, 2.894, 15.828], [7.346, 9.773, 15.158], [3.858, 9.117, 15.187], [0.087, 1.276, 18.552], [0.418, 9.235, 14.286], [9.32, 10.111, 13.075], [5.564, 9.51, 16.471], [2.457, 5.12, 13.701], [4.116, 8.168, 10.506], [4.656, 4.159, 14.776], [0.547, 5.672, 15.521], [0.553, 9.332, 18.157], [2.809, 0.379, 16.451], [3.939, 4.553, 18.568], [1.958, 5.383, 18.122], [8.391, 3.881, 14.728]]}, "structure_after_r2SCAN": {"cell_angstrom": [10.5, 10.5, 29.0], "elements": "O O O O O Si Si O Si Si Si Si O O O O O O Si O O O Si O Si Si O Si Si O O O O O O Si O O O O Si O O O O Si Si Si O O O Si Si Si O O O O O O O Si O O O Si O O Si Si O O Hf Hf O Hf Hf O Hf O O O O O Hf O O O O Hf O O Hf Hf Hf Hf Hf O Hf O O Hf Hf O O O O O O O O Hf O O Hf O Hf O O O O O Hf O O Hf O O O O O Hf O O O O Hf O Hf O O O Hf O Gd B O B Gd Gd Gd O Gd O O O O O O O O O Gd O", "tags": "11100010101011010011110001001100010111001110101101010011110111000111000021212112221112111112212111112221211122222222222121111112212221112112122211111111111111111111", "positions_angstrom": [[7.0, 2.293, 11.788], [10.247, 8.214, 8.502], [8.282, 7.909, 11.804], [3.056, 2.138, 5.176], [9.836, 2.84, 7.469], [6.588, 8.017, 8.426], [9.35, 6.718, 12.072], [6.633, 6.939, 7.222], [3.021, 8.22, 9.312], [5.746, 5.693, 6.734], [4.083, 3.915, 10.628], [9.728, 3.36, 5.914], [9.278, 9.869, 10.369], [2.966, 2.23, 13.841], [7.892, 8.933, 8.271], [2.287, 1.141, 11.501], [4.562, 0.267, 6.343], [6.863, 2.815, 7.409], [5.137, 6.849, 10.78], [2.551, 3.464, 10.308], [6.812, 1.108, 14.09], [6.394, 7.205, 9.804], [1.737, 2.535, 6.01], [1.404, 1.349, 7.086], [3.181, 6.99, 6.589], [0.373, 6.969, 9.354], [0.522, 5.616, 8.418], [4.098, 9.515, 7.21], [8.487, 9.52, 11.747], [5.739, 8.684, 13.796], [2.936, 9.624, 8.362], [5.341, 8.984, 8.099], [10.031, 4.957, 6.04], [0.327, 2.908, 11.811], [1.696, 6.51, 6.188], [1.431, 2.354, 10.799], [2.182, 7.503, 14.822], [9.658, 9.519, 15.88], [3.284, 7.019, 8.224], [5.412, 4.876, 8.095], [3.147, 0.91, 12.851], [0.639, 1.716, 9.532], [4.311, 5.503, 10.422], [1.871, 3.975, 6.778], [4.371, 3.639, 12.192], [6.883, 3.196, 5.814], [2.119, 5.879, 14.936], [3.62, 3.702, 13.602], [3.531, 8.483, 6.087], [10.227, 7.131, 13.406], [0.426, 2.668, 5.054], [6.084, 7.1, 13.765], [5.512, 3.273, 8.209], [0.095, 1.511, 8.041], [10.061, 6.464, 10.649], [8.75, 5.31, 12.592], [1.652, 7.734, 10.011], [2.605, 10.09, 13.632], [6.562, 4.777, 5.685], [4.728, 0.785, 12.488], [7.021, 10.191, 11.815], [9.277, 9.49, 8.786], [9.449, 0.382, 7.944], [4.343, 6.039, 6.009], [8.344, 2.953, 5.206], [6.338, 1.025, 12.496], [5.171, 3.035, 9.771], [5.744, 6.596, 12.261], [0.892, 5.282, 6.88], [4.426, 1.811, 5.967], [4.299, 2.592, 7.39], [5.72, 2.302, 5.119], [7.529, 1.23, 23.44], [0.625, 2.443, 19.727], [2.276, 0.087, 23.859], [0.68, 7.735, 19.694], [4.028, 1.237, 23.439], [4.955, 6.452, 14.777], [9.32, 10.077, 17.798], [2.273, 5.34, 23.867], [0.525, 2.49, 21.861], [9.276, 7.78, 23.808], [5.917, 9.017, 20.226], [4.063, 9.561, 18.468], [3.942, 2.535, 19.682], [5.78, 0.087, 23.862], [2.561, 6.833, 19.163], [7.566, 6.94, 14.426], [8.115, 0.606, 19.199], [7.38, 2.28, 19.78], [5.743, 4.976, 16.543], [0.523, 5.016, 22.052], [4.024, 6.49, 23.437], [2.139, -0.079, 18.487], [9.276, 9.148, 22.33], [5.946, 4.956, 18.5], [7.455, 7.734, 19.717], [5.824, 3.72, 20.265], [9.211, 4.74, 18.318], [10.576, 6.053, 18.926], [9.274, 5.338, 23.87], [0.525, 1.233, 23.44], [5.777, 9.152, 22.334], [7.649, 0.632, 16.731], [5.776, 5.343, 23.866], [2.227, 9.081, 20.243], [7.708, 8.791, 18.059], [2.164, 3.759, 20.171], [7.528, -0.235, 22.042], [5.775, 2.529, 23.814], [9.277, 2.525, 23.822], [2.275, 9.154, 22.331], [2.272, 7.782, 23.803], [0.525, 7.742, 21.85], [7.526, 6.488, 23.439], [0.525, -0.231, 22.044], [9.275, 3.898, 22.347], [7.535, 2.488, 21.861], [5.772, 7.783, 23.809], [5.569, 1.365, 19.284], [4.027, 7.742, 21.851], [3.068, 1.815, 17.853], [9.149, 5.608, 14.8], [0.371, 3.569, 18.084], [2.318, 1.219, 20.049], [6.141, -0.207, 17.949], [3.276, 5.431, 16.09], [7.53, 7.737, 21.852], [4.025, 5.015, 22.054], [8.717, 5.627, 16.689], [4.029, -0.232, 22.046], [5.776, 3.903, 22.344], [2.278, 2.528, 23.814], [5.009, 1.29, 16.568], [9.243, 3.371, 20.156], [7.435, 3.425, 18.068], [0.524, 6.49, 23.436], [5.491, 6.815, 19.053], [4.057, 8.042, 19.722], [9.274, 0.082, 23.86], [9.314, 8.596, 20.162], [7.528, 5.014, 22.053], [2.273, 3.901, 22.343], [4.028, 2.49, 21.857], [8.819, 3.129, 12.533], [4.739, 5.229, 15.559], [7.776, 5.804, 19.332], [3.684, 1.117, 16.815], [6.704, 2.69, 15.782], [7.512, 9.627, 14.974], [3.975, 8.882, 15.102], [0.258, 0.898, 18.468], [0.551, 9.093, 14.193], [9.316, 9.959, 13.074], [5.747, 9.206, 16.372], [2.562, 4.945, 13.664], [4.109, 8.11, 10.527], [4.764, 3.966, 14.745], [0.659, 5.435, 15.479], [0.661, 8.956, 18.122], [2.872, 0.056, 16.414], [4.114, 4.158, 18.508], [2.103, 4.996, 18.044], [8.47, 3.715, 14.681]]}, "run_times": ["melt and quench of 2 cells with the learned potential PET-MAD, 64 runs (164 atoms): 2,567 to 9,556 s each on 4 vCPUs (AMD EPYC, Intel Xeon).", "r²SCAN relaxation in VASP, 128 runs (164 atoms): 756 to 5,720 s each on 16 vCPUs (AMD EPYC, Intel Xeon).", "HSE06 single point in VASP, 4 runs (164 atoms): 1,456 to 2,248 s each on 16 vCPUs (AMD EPYC, Intel Xeon)."]}